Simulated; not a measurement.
{"material": "amorphous Al₇₂B₂₀Ti₈ oxide", "family": "silicate glasses and oxynitrides", "design": {"base": "Al", "second": "B", "second_percent": 20, "third": "Ti", "third_percent": 8, "fourth": null, "fourth_percent": 0, "nitrogen": 0}, "nominal_atomic_percent": {"Al": 28.35, "B": 7.87, "O": 60.63, "Ti": 3.15}, "method": "One cell of this glass, which learned potentials quenched from the melt and DFT then relaxed. One cell's values scatter about the glass's. Springs kept the hot anions from pairing. So fast a quench leaves more disorder than a real glass has, and the composition may really crystallise or unmix. VASP then calculated the cells in r²SCAN+rVV10 at one k-point, without spin. A cell counts as relaxed if no force is over 0.15 eV/Å. A learned potential proposes how the ions follow a strain or a field, and directions in which it slides are pinned. That can leave one cell's modulus a fifth too high. The moduli are Voigt's averages, an upper bound. Neighbours are counted within 1.32 times the cation's usual distance to its three nearest anions, and their means are over the cations. The mean bond length averages each kind of bond's median. The formation energy is from the elements' crystals and molecules, whose runs had their own cutoff and k-meshes, with no correction. The electrons' responses are plain r²SCAN's. The spectrum is of independent electrons on a finer mesh, with the empty bands raised by HSE06's shift. Tauc's line is fitted where α is 30,000 to 200,000 per cm, and no gap is given where it ends well below the cells' lowest transitions. The index is at 633 nm, from ε∞ in a finite field, with that spectrum's dispersion.", "check_against_measurements": {"summary": "Against measurements on dense films and bulk glasses of oxides and oxynitrides, this method's mean error, and its root-mean-square error in a change, were: density 1% low and 5% (45 cases); Young's modulus 18% low and 21% (29 cases); index 1% high and 3% (34 cases); dielectric constant κ 3% low and 37% (76 cases); Tauc gap 13% low and 23% (31 cases, and 1 with no value). Over amorphous materials of all sorts, they were 1% high and 2% for 50 bond lengths, and 1% high and 13% for 53 coordination numbers. No formation energy or thermal conductivity was compared.", "properties": {"density": {"bar": "met", "least_change_taken_as_resolved": "12%"}, "Young's modulus": {"bar": "missed, with an error in a change of 21% (23% among films), against a bar of 11% and 64% for predicting no change", "least_change_taken_as_resolved": "26%"}, "refractive index": {"bar": "missed, with an error in a change of 4.1% among films, against a bar of 3.5% and 19% for predicting no change", "least_change_taken_as_resolved": "7%"}, "dielectric constant κ": {"bar": "missed, with an error in a change of 37% (45% among films), against a bar of 15% and 90% for predicting no change", "least_change_taken_as_resolved": "45%"}, "Tauc gap": {"bar": "missed, with an error in a change of 23%, against a bar of 9% and 39% for predicting no change", "least_change_taken_as_resolved": "26%"}, "mean bond length": {"bar": "missed, with an error in a change of 2.7% among films, against a bar of 2% and 22% for predicting no change", "least_change_taken_as_resolved": "4%"}, "mean coordination number": {"bar": "missed, with an error in a change of 13% (15% among films), against a bar of 10% and 69% for predicting no change", "least_change_taken_as_resolved": "17%"}}}, "atoms_in_the_cell": {"Al": 28, "B": 8, "O": 60, "Ti": 3}, "density_g_per_cm3": 2.952, "youngs_modulus_gpa": 109.544, "mean_coordination": 4.231, "mean_bond_length_angstrom": 1.75, "formation_energy_ev_per_atom": -3.069, "static_dielectric_constant": 8.535, "refractive_index": 1.683, "bulk_modulus_gpa": 91.444, "shear_modulus_gpa": 42.121, "electronic_dielectric_constant": 2.782, "hse06_gap_between_levels_at_gamma_ev": 4.639, "failures": [], "structure_from_the_learned_potential": {"cubic_cell_side_angstrom": 10.313, "positions_angstrom": {"Al": [[5.992, 6.037, 2.332], [3.002, 8.657, 2.512], [9.623, 2.349, 0.982], [4.878, 7.097, 4.584], [1.914, 6.939, 5.199], [3.127, 1.272, 2.054], [5.548, 9.824, 3.376], [4.77, 3.1, 10.173], [5.854, 0.621, 0.922], [0.276, 4.993, 9.908], [1.168, 9.729, 5.044], [8.981, 5.763, 7.189], [8.432, 9.361, 1.359], [9.583, 1.383, 8.01], [1.612, 3.322, 3.082], [1.862, 2.241, 9.68], [7.262, 0.648, 6.192], [2.273, 7.623, 0.087], [0.207, 7.122, 2.518], [8.324, 5.454, 1.095], [8.158, 6.274, 4.136], [9.78, 7.936, 9.356], [6.092, 1.789, 8.211], [0.354, 0.167, 2.276], [7.002, 7.337, 9.971], [0.864, 3.802, 7.077], [4.706, 9.113, 9.345], [6.824, 2.969, 2.523]], "B": [[9.553, 8.852, 6.904], [3.294, 5.521, 3.059], [7.072, 4.629, 8.75], [0.223, 5.165, 4.854], [7.82, 8.949, 5.065], [2.718, 4.866, 10.103], [3.798, 8.093, 6.882], [3.461, 2.854, 7.52]], "O": [[2.134, 0.614, 9.029], [8.077, 1.846, 5.208], [4.886, 7.819, 6.139], [2.116, 8.524, 4.165], [2.066, 10.162, 2.1], [2.97, 2.291, 3.504], [1.676, 3.948, 0.04], [1.96, 0.26, 6.324], [10.214, 2.402, 6.633], [5.789, 2.6, 3.858], [2.103, 6.027, 9.719], [4.023, 4.658, 10.096], [2.222, 4.842, 2.644], [9.225, 7.507, 7.688], [2.203, 3.151, 8.053], [6.995, 7.089, 1.386], [9.86, 8.771, 2.262], [3.649, 3.033, 6.216], [0.623, 6.357, 4.113], [8.323, 7.948, 4.412], [7.812, 1.272, 7.867], [1.832, 7.434, 1.795], [5.702, 1.348, 6.529], [6.891, 9.948, 1.964], [3.375, 6.121, 4.358], [1.175, 5.136, 5.932], [10.001, 9.893, 7.867], [6.823, 9.804, 4.688], [3.689, 8.588, 0.413], [2.575, 7.522, 6.716], [4.37, 2.433, 8.467], [0.236, 3.829, 4.163], [0.115, 0.528, 4.061], [10.192, 4.859, 8.172], [4.692, 8.243, 3.219], [7.381, 5.573, 9.756], [4.57, 0.277, 2.036], [7.476, 4.949, 7.509], [9.12, 5.418, 5.403], [5.625, 0.378, 9.521], [9.059, 6.056, 2.626], [5.78, 7.857, 8.991], [6.428, 3.446, 9.079], [4.378, 0.246, 4.523], [0.005, 2.068, 9.524], [3.741, 9.086, 7.876], [8.277, 9.385, 6.314], [8.315, 8.604, 10.076], [6.0, 2.356, 1.048], [1.127, 8.426, 9.363], [8.541, 2.463, 2.676], [9.343, 0.561, 1.117], [0.22, 8.552, 5.958], [4.34, 5.702, 2.249], [9.815, 6.503, 0.177], [3.321, 2.13, 0.529], [9.364, 4.07, 0.597], [0.808, 2.141, 1.992], [6.362, 6.229, 4.091], [6.979, 4.622, 2.027]], "Ti": [[9.485, 2.18, 4.35], [1.815, 9.693, 7.884], [4.517, 1.928, 4.939]]}}, "structure_relaxed_by_dft": {"cubic_cell_side_angstrom": 10.306, "positions_angstrom": {"Al": [[5.978, 6.034, 2.31], [2.996, 8.651, 2.528], [9.613, 2.349, 0.978], [4.877, 7.083, 4.581], [1.907, 6.931, 5.199], [3.122, 1.275, 2.056], [5.538, 9.821, 3.385], [4.776, 3.09, 10.167], [5.848, 0.618, 0.932], [0.276, 4.997, 9.9], [1.165, 9.72, 5.043], [8.978, 5.756, 7.181], [8.426, 9.353, 1.362], [9.581, 1.374, 8.012], [1.609, 3.315, 3.078], [1.856, 2.249, 9.691], [7.261, 0.655, 6.186], [2.284, 7.624, 0.096], [0.203, 7.112, 2.508], [8.318, 5.448, 1.088], [8.143, 6.255, 4.127], [9.784, 7.945, 9.349], [6.093, 1.781, 8.206], [0.354, 0.17, 2.272], [7.006, 7.339, 9.948], [0.867, 3.793, 7.075], [4.713, 9.108, 9.334], [6.823, 2.965, 2.519]], "B": [[9.545, 8.839, 6.9], [3.28, 5.523, 3.045], [7.072, 4.621, 8.735], [0.22, 5.161, 4.844], [7.804, 8.942, 5.06], [2.725, 4.868, 10.096], [3.796, 8.091, 6.877], [3.456, 2.847, 7.523]], "O": [[2.132, 0.626, 9.046], [8.07, 1.861, 5.207], [4.885, 7.812, 6.132], [2.118, 8.52, 4.172], [2.067, 10.154, 2.099], [2.962, 2.285, 3.511], [1.67, 3.954, 0.049], [1.946, 0.26, 6.331], [10.213, 2.389, 6.638], [5.789, 2.578, 3.849], [2.107, 6.032, 9.716], [4.032, 4.65, 10.087], [2.21, 4.833, 2.637], [9.226, 7.496, 7.686], [2.201, 3.153, 8.063], [6.988, 7.083, 1.371], [9.856, 8.764, 2.262], [3.624, 3.013, 6.211], [0.621, 6.359, 4.103], [8.289, 7.928, 4.411], [7.811, 1.267, 7.861], [1.834, 7.431, 1.799], [5.699, 1.352, 6.521], [6.883, 9.929, 1.966], [3.365, 6.121, 4.348], [1.175, 5.13, 5.927], [9.999, 9.879, 7.868], [6.821, 9.819, 4.678], [3.701, 8.588, 0.406], [2.565, 7.525, 6.714], [4.375, 2.427, 8.459], [0.233, 3.823, 4.154], [0.12, 0.531, 4.057], [10.183, 4.848, 8.164], [4.687, 8.238, 3.22], [7.387, 5.574, 9.74], [4.567, 0.292, 2.054], [7.467, 4.946, 7.489], [9.11, 5.409, 5.394], [5.624, 0.379, 9.519], [9.049, 6.044, 2.62], [5.791, 7.86, 8.958], [6.438, 3.434, 9.071], [4.361, 0.233, 4.545], [0.002, 2.064, 9.52], [3.741, 9.088, 7.874], [8.268, 9.378, 6.313], [8.317, 8.605, 10.065], [6.002, 2.351, 1.048], [1.139, 8.431, 9.365], [8.539, 2.466, 2.673], [9.329, 0.564, 1.123], [0.208, 8.541, 5.938], [4.325, 5.715, 2.23], [9.812, 6.507, 0.179], [3.323, 2.136, 0.534], [9.358, 4.067, 0.592], [0.811, 2.134, 1.985], [6.347, 6.202, 4.074], [6.964, 4.617, 2.01]], "Ti": [[9.478, 2.178, 4.346], [1.829, 9.699, 7.896], [4.514, 1.92, 4.94]]}}, "run_times": ["melt and quench on the learned potential PET-MAD-S 1.6 (with VASP's single points, to correct its pressure), 6 runs (99 to 102 atoms): 7,430 to 9,478 s each on 4 vCPUs (AMD EPYC).", "r²SCAN+rVV10 relaxation in VASP, 6 runs (99 to 102 atoms): 229 to 487 s each on 16 vCPUs (AMD EPYC, Intel Xeon).", "r²SCAN response to a field in VASP, 4 runs (99 atoms): 725 to 1,051 s each on 16 vCPUs (AMD EPYC, Intel Xeon).", "r²SCAN+rVV10 force constants in VASP, 4 runs (99 atoms): 498 to 594 s each on 16 vCPUs (AMD EPYC, Intel Xeon).", "r²SCAN+rVV10 elastic constants in VASP, 6 runs (99 to 102 atoms): 529 to 1,018 s each on 16 vCPUs (AMD EPYC, Intel Xeon).", "HSE06 levels in VASP, 4 runs (99 atoms): 90 to 149 s each on 16 vCPUs (AMD EPYC, Intel Xeon).", "r²SCAN optical spectrum in VASP, 4 runs (99 atoms): 384 to 457 s each on 16 vCPUs (AMD EPYC, Intel Xeon)."]}